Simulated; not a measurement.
{"formula": "SrVMoO6", "space_group": "P1", "property": "orbital make-up of the electronic states", "method": {"name": "r²SCAN+U (U = 1 eV on V and 2.7 eV on Mo), with Löwdin's projections of the states", "program": "our DFT code", "known_error": "In our tests on eleven compounds of Cr to Ni, VASP's U, which acts on other orbitals than our DFT code's, gave the d states 1 to 9 points more of the valence edge, in one made the lowest empty state another band's, and moved the d states' centre up by up to 0.4 eV and the anion's p down by up to 0.6 in the five where those were compared, while another choice of orbitals often changes a share by 10 to 60% of itself."}, "notes": ["Our DFT code projects the states on free atoms' orbitals, made orthogonal by Löwdin's method, and our own script averages over energy, so counts and shares are approximate.", "A shell's centre is the mean energy of the middle 80% of its filled states, over all its element's atoms, and its marks are the means around their 10% and 90% points. Its count includes its share of the bonds, so a formally empty shell has one too.", "What a shell has below the lowest energy that is counted, as in the 2s bands of N, O and F, is left out, so its count can be short.", "Energies are from the valence-band top, and states are counted down to −12 eV. A shell may have gaps between its marks, so its centre is a mean and needn't be a level. Weight in a distant band can pull a mark far out, and the centre too.", "The U lowers the filled states of the shell that it acts on and raises the empty ones, so these figures depend on its size.", "The shares of the highest filled and the lowest empty state are means over any states that are degenerate with them. Those within 0.3 eV can differ, since a flatter band nearby can outweigh that state.", "The rest of the states lies in shells that aren't named, such as most elements' outer s, or in no orbital, as between the atoms. Most metals' empty p shells aren't projected on, so their neighbours' counts and shares take in part of that weight.", "The empty d shell of Sr is projected on for the shares, and not for the counts.", "The d shell of Sr is wide enough to take in part of the neighbours' states, so its weight in the filled states can be too high.", "The remaining notes are on the crystal's structure and ground state.", "r²SCAN+U can choose the wrong magnetic order, or give one to a crystal that really has none.", "A U can give moments to a compound with one d electron that really has none, as it does the metal SrVO₃, and VO₂, whose ions really pair."], "caution": "The crystal's structure or ground state is in some doubt; see the notes after the results.", "structure": {"cell": {"a": 5.067, "b": 5.121, "c": 5.338, "alpha": 90.75, "beta": 91.43, "gamma": 118.07}, "sites": [["Sr", "1a", 0, 0, 0], ["V", "1a", 0.3291, 0.6701, 0.4457], ["Mo", "1a", 0.6563, 0.317, 0.5235], ["O", "1a", 0.0035, 0.3673, 0.678], ["O", "1a", 0.0034, 0.6081, 0.284], ["O", "1a", 0.3802, 0.0017, 0.6888], ["O", "1a", 0.4078, 0.3837, 0.2757], ["O", "1a", 0.6221, 0.6167, 0.6872], ["O", "1a", 0.6173, -0.0036, 0.2845]], "relaxed_in": "r²SCAN+U (U = 1 eV on V and 2.7 eV on Mo)", "starting_structure": "a calculated one from the Alexandria database"}, "values": {"filled_shells": {"V 3d": {"electrons_per_atom": 2.9, "centre_eV": -3.66, "lower_mark_eV": -6.2, "upper_mark_eV": -0.1}, "Mo 4d": {"electrons_per_atom": 3.2, "centre_eV": -5.91, "lower_mark_eV": -6.5, "upper_mark_eV": -3.8}, "O 2p": {"electrons_per_atom": 4.9, "centre_eV": -3.9, "lower_mark_eV": -6.2, "upper_mark_eV": -2.3}}, "shares_within_0.3_eV_of_the_valence_band_top_percent": {"V 3d": 66, "O 2p": 27, "Mo 4d": 3, "Sr 4d": 1, "the rest": 2}, "shares_within_0.3_eV_of_the_conduction_band_bottom_percent": {"V 3d": 40, "Mo 4d": 37, "O 2p": 19, "Sr 4d": 1, "the rest": 3}, "shares_of_the_highest_filled_state_percent": {"V 3d": 65, "O 2p": 30, "Mo 4d": 1, "Sr 4d": 1, "the rest": 2}, "shares_of_the_lowest_empty_state_percent": {"V 3d": 42, "Mo 4d": 39, "O 2p": 16, "Sr 4d": 1, "the rest": 2}, "other_spins_edge_below_the_valence_band_top_eV": 1.95, "other_spins_edge_above_the_conduction_band_bottom_eV": 0.24, "top_and_bottom_have_opposite_spins": false}, "ground_state": {"method": "r²SCAN+U", "program": "our DFT code", "energy_above_hull_meV_per_atom": 94, "magnetic_order": "ferromagnetic", "kind_of_order_is_decided_in_this_method": false}, "notes_on_the_results": {"notes": ["The remaining notes are on the crystal's structure and ground state.", "The magnetic order is undecided, since the lowest states are too close to rank with confidence.", "The electrons with a U may settle in several states, and this is the lowest that a search found in this cell."]}, "run_times": {"this_property": ["Our DFT code, r²SCAN+U single point with density of states, 2 runs (9 atoms, 180 k-points, 1,716-point k-mesh for the density of states, spin-polarised): 1.9 min each on 16 vCPUs (AMD EPYC).", "Of these, the runs added for the analysis of the shells (methods run: r²SCAN+U) used 30 vCPU-minutes.", "Of these, the runs added for the analysis of the band edges (methods run: r²SCAN+U) used 30 vCPU-minutes.", "A calculation may also rest on runs that weren't added for it."]}}